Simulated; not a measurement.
{"formula": "CdSiAs2", "space_group": "I-42d", "property": "the gap in a hybrid that is tuned to an exact condition in this crystal", "method": {"name": "an optimally tuned hybrid, starting from the crystal as relaxed in r²SCAN", "program": "Our DFT code; Quantum ESPRESSO 7.5 and the patched development version 8.0dev_s227 for the tuning; Wannier90 4.0.3", "run_in": "an optimally tuned hybrid with spin–orbit coupling", "in_general": "It is a PBE-based variant of Wing et al.'s hybrid (arXiv:2012.03278). Exact exchange has a share 1/ε∞ at long range. At short range it is tuned until removing an electron from a valence Wannier function costs its level's depth. Elements beyond Ni bring spin–orbit coupling. On 16 simple solids' measured cells, ours missed measured gaps by 0.13 eV on average, 0.4 at worst, allowing for omitted zero-point motion. Quantum ESPRESSO gives the energies, Wannier90 the function, pydefect the images' term and our DFT code the bands. Our own scripts find the share and the function's level and spread, and take spin–orbit coupling and off-mesh edges from a simpler hybrid.", "caveats": ["With r²SCAN's permittivity in place of a hybrid's, this version's gaps lay 0.1 eV under the published method's on average in 16 solids, and 0.3 eV under at most."]}, "notes": ["The crystal as relaxed in r²SCAN was calculated, with no atom moved, in a hybrid based on PBE whose share of exact exchange changes smoothly with the distance between electrons, from one value to another, and is half-way at 1.3 Å. That distance, set by a range parameter of 0.2 per bohr, is held fixed. Quantum ESPRESSO and Wannier90 tuned the share, and our DFT code gave the bands."], "structure": {"cell": {"a": 5.918, "c": 10.934}, "sites": [["Cd", "4a", 0, 0, 0], ["Si", "4b", 0, 0, 0.5], ["As", "8d", 0.2905, 0.25, 0.125]], "relaxed_in": "r²SCAN", "starting_structure": "a calculated one from the Materials Project"}, "values": {"band_gap_by_the_optimally_tuned_hybrid_in_eV": 1.41, "excess_of_the_least_direct_gap_over_the_band_gap_by_the_optimally_tuned_hybrid_in_eV": 0, "tuned_share_of_exact_exchange_at_short_range_in_%": 25.3, "spread_of_the_Wannier_function_that_it's_tuned_on_in_Å²": 3.43}, "notes_on_the_results": {"notes": ["At long range the share is 8.7%, the inverse of the electronic permittivity, which by perturbation theory in r²SCAN is 11.4, the mean of the principal values 11.4, 11.5 and 11.5.", "The share at short range was tuned on a Wannier function of the topmost isolated valence bands (11 per formula unit). Of the functions nearest to As, which make up 96% of the levels near the valence top, it had the highest mean level in a first trial. Its centre is at As, and its spread is 3.43 Å².", "In exact theory, taking an electron out of the highest filled level costs just that level's depth. A solid's bands are too spread out to show whether a hybrid obeys this, so it is asked of the function. In a cell of 40 atoms, with 0.18 eV added for the hole's periodic images, taking the electron out cost 0.03 eV more than the depth at a share of 23%, and 0.02 eV less than the depth at a share of 27%. A straight line through those gives the tuned share, 25.3%. An error of a tenth in the images' term would move that by 1.3 points.", "Band gap in the tuned hybrid, with spin–orbit coupling: 1.41 eV, direct, at Γ. Without the coupling the band gap is 1.46 eV."]}, "run_times": {"this_calculation": ["Our DFT code, r²SCAN DFPT permittivity and Born charges with their ground state, 2 runs (8 atoms): 1.8 min (147 k-points, 256-point k-mesh for the field's response in a reduced basis) and 22 min (432 k-points, 1,344-point non-uniform k-mesh for the field's response in a reduced basis) on 16 vCPUs.", "pydefect, image-charge correction: 2 s on 4 vCPUs (AMD EPYC).", "Our DFT code, PBE-based global hybrid single point with band energies (8 atoms, 75 k-points, bands at 4 k-points): 35 s on 16 vCPUs (AMD EPYC).", "Our DFT code, range-separated hybrid single point (8 atoms, 75 k-points): 17 s on 16 vCPUs (AMD EPYC).", "Our DFT code, r²SCAN+SOC single point with band energies (8 atoms, 32 k-points, with a search for the band edges over many further k-points): 48 s on 16 vCPUs (AMD EPYC).", "Our DFT code, PBE-based global hybrid+SOC single point (8 atoms, 75 k-points): 3.2 min on 16 vCPUs (Intel Xeon)."]}}